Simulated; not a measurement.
{"formula": "YbTe", "space_group": "Fm-3m", "property": "the elastic constants, and the bulk, shear and Young's moduli, in a hybrid", "method": {"name": "small strains in a hybrid, starting from the crystal as relaxed in B3LYP", "program": "dft", "run_in": "B3LYP", "as_run": ["The DFT code strained the relaxed crystal in B3LYP. Its stresses aren't corrected for its coarse k-mesh, since r²SCAN may not hold this insulator's state."], "in_general": "The crystal is strained slightly along each independent direction, in the hybrid that relaxed it and its own magnetic order. Each cell's atoms are relaxed on a coarse k-mesh, and r²SCAN's change of stress on a fine one corrects for that, except in a magnetic or correlated insulator, or where a strain nearly closes r²SCAN's gap. The moduli are Hill's means at 0 K. The DFT code relaxes the crystal and each strained cell's atoms, and gives the stresses. Our own scripts combine them and fit the constants."}, "caution": "Some of these results are doubtful; see the notes after them.", "structure": {"cell": {"a": 6.497}, "sites": [["Yb", "4a", 0, 0, 0], ["Te", "4b", 0.5, 0.5, 0.5]], "relaxed_in": "B3LYP", "starting_structure": "a measured one from the Crystallography Open Database"}, "values": {"bulk_modulus_in_GPa": 35, "shear_modulus_in_GPa": 25, "Young's_modulus_in_GPa": 61}, "notes_on_the_results": {"notes": ["The DFT code strained the relaxed crystal in B3LYP. Its stresses aren't corrected for its coarse k-mesh, since r²SCAN may not hold this insulator's state.", "Elastic constants in GPa (atoms relaxed under strains of about 1%): C₁₁ = 80.8, C₁₂ = 12.8, C₄₄ = 20.5.", "A polycrystal, by Hill's mean: bulk modulus 35.4 GPa, shear modulus 25.1 GPa, Young's modulus 60.9 GPa, Poisson's ratio 0.21."]}, "run_times": {"this_calculation": ["B3LYP relaxation in a fixed cell for the elastic constants, 3 runs (2 atoms, 9×9×9 k-mesh, 1 step): 59 to 79 s each on 16 vCPUs (Intel Xeon), summing to 3.6 min."]}}